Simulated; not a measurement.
{"formula": "PdGeTeS2", "space_group": "C2/m", "property": "effective masses", "method": {"name": "r²SCAN+rVV10 without spin–orbit coupling or phonons, as the bare bands' conductivity masses, averaged over each edge's carriers at 300 K", "program": "The DFT code and BoltzTraP2 26.3.1", "known_error": "In our tests against HSE06 with spin–orbit coupling, r²SCAN's mean masses were 8% off for the electrons of 12 semiconductors and 13% off for the holes of nine, which were mostly too light."}, "notes": ["A carrier's mass is the harmonic mean over directions.", "The distance to the next band is the least at one k-point, among the states within 0.1 eV of the edge.", "Spin–orbit coupling on its heavy atoms can change the masses markedly.", "Coordinates of k are in the reciprocal axes of the conventional cell.", "The remaining notes are on the crystal's structure and ground state.", "Without spin–orbit coupling, a narrow gap in r²SCAN+rVV10 of a compound of Sb, Te, Hg or Tl can be too wide as well as too narrow."], "structure": {"cell": {"a": 14.721, "b": 3.57, "c": 9.661, "beta": 107.32}, "sites": [["Pd", "4i", 0.1213, 0, 0.4937], ["Ge", "4i", 0.412, 0, 0.1873], ["Te", "4i", 0.4032, 0, 0.7055], ["S", "4i", 0.131, 0, 0.9622], ["S", "4i", 0.3252, 0, 0.3391]], "relaxed_in": "r²SCAN+rVV10", "starting_structure": "a calculated one from the Open Quantum Materials Database"}, "values": {"electron_mass_mₑ": 0.53, "electron_masses_by_direction_mₑ": {"along b": 0.35, "at 7° from c": 0.46, "at 7° from the normal to the bc plane": 1.5}, "electron_density_of_states_mass_mₑ": 1.3, "effective_density_of_conduction_states_at_300_K_per_cm3": 3.6e+19, "conduction_bottom_at": "zone-boundary point k = (0, 0, 0.5)", "distance_to_the_next_conduction_band_eV": 0.03, "hole_mass_mₑ": 0.89, "hole_masses_by_direction_mₑ": {"at 3° from the normal to the bc plane": 0.43, "along b": 1.5, "at 3° from c": 2.8}, "hole_density_of_states_mass_mₑ": 1.3, "effective_density_of_valence_states_at_300_K_per_cm3": 3.7e+19, "valence_top_at": "zone-boundary point k = (0, 0, 0.5)", "distance_to_the_next_valence_band_eV": 0.16}, "ground_state": {"method": "r²SCAN+rVV10", "program": "dft", "energy_above_hull_meV_per_atom": 79, "magnetic_order": "none"}, "run_times": {"this_property": ["r²SCAN+rVV10 single point with band energies, 5 runs (10 atoms, 60 k-points): from 8 s (bands at 69 k-points) to 14 s (bands at 320 k-points) on 16 vCPUs (AMD EPYC), summing to 61 s.", "BoltzTraP2, band interpolation and Boltzmann transport (10 atoms, 6 bands, 577 irreducible k-points): 6 s on 4 vCPUs (AMD EPYC).", "Together these used 17 vCPU-minutes."]}}